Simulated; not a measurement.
{"formula": "Gd2O2Te", "space_group": "I4/mmm", "property": "relaxed structure and formation energy", "method": {"name": "r²SCAN", "program": "dft", "known_error": "On oxides and halides in our tests, it missed measured formation enthalpies by 0.07 eV per atom and volumes by 1% on average. Its competing phases and elements may have used any of our builds. Put on one zero, their energies agreed within 0.13 meV per atom in nine of ten, but about one magnetic run in fifty ended in another state."}, "notes": ["A learned potential took the relaxation's first steps, and DFT finished it. No distortion of lower symmetry was looked for, except any that an order of spins or orbitals brings, so the crystal may be unstable against one.", "The values with spin–orbit coupling rest on a further run, with no atom moved and the spins started along c. All the others leave it out.", "The hull is built from a list of measured and predicted phases of these elements, in the same method. Most of those were relaxed by a learned potential and then loosely by DFT, which in a few left the potential's cell as it was.", "Its gap is called direct or indirect in the zone of the magnetic cell, which is twice as large as the crystal's primitive cell and folds its bands.", "The gap in r²SCAN is typically 20 to 30% too narrow, by our tests.", "r²SCAN can choose the wrong magnetic order, or give one to a crystal that really has none."], "caution": "Some of these results are doubtful; see the notes after them.", "structure": {"cell": {"a": 3.963, "c": 12.617}, "sites": [["Gd", "4e", 0, 0, 0.3388], ["O", "4d", 0, 0.5, 0.25], ["Te", "2a", 0, 0, 0]], "relaxed_in": "r²SCAN", "before_relaxation": {"source": "a measured one from the Crystallography Open Database", "space_group": "I4/mmm", "cell": {"a": 3.962, "c": 12.532}, "sites": [["Gd", "4e", 0, 0, 0.3393], ["O", "4d", 0, 0.5, 0.25], ["Te", "2a", 0, 0, 0]]}}, "values": {"formation_energy_eV_per_atom": -3.189, "energy_above_hull_meV_per_atom": 0, "cohesive_energy_eV_per_atom": 6.39, "band_gap_eV": 1.78, "gap_is_direct": false, "least_direct_gap_eV": 2.05, "density_g_per_cm3": 7.95, "volume_Å3_per_atom": 19.82, "magnetic_order": "antiferromagnetic", "kind_of_order_is_decided_in_this_method": true, "net_moment_μB_per_formula_unit": 0.0, "formation_energy_with_spin_orbit_eV_per_atom": -3.185, "band_gap_with_spin_orbit_eV": 1.74, "dimensions_of_bonding": 3, "is_polar": false, "nearest_neighbours_Å": {"Gd–O": 2.28, "Gd–Te": 3.46}, "neighbours": {"Gd": "4 O at 2.28 Å and 4 Te at 3.46 Å [GdO₄Te₄ square antiprism]", "O": "4 Gd at 2.28 Å", "Te": "8 Gd at 3.46 Å"}, "shortest_distances_of_other_pairs_Å": {"Gd–Gd": 3.59}, "lowest_mixture_of_other_formulas": [{"formula": "Gd2O3", "space_group": "Ia-3", "share_of_atoms": 0.5, "formation_energy_eV_per_atom": -3.722, "structure_is_from": "the Materials Project"}, {"formula": "Gd2OTe2", "space_group": "Pnma", "share_of_atoms": 0.5, "formation_energy_eV_per_atom": -2.363, "structure_is_by_analogy": true}], "energy_above_that_mixture_meV_per_atom": -146}, "measured": ["Measured at an unlisted temperature: a = 3.962 Å and c = 12.532 Å (Weber and Schleid, Zeitschrift für anorganische und allgemeine Chemie 625, 1833, 1999; COD 1522151). The relaxed volume is 0.7% larger. In the measured cell, the relaxed fractional coordinates put every atom within 0.01 Å of its measured place.", "Measured: volume 19.67 Å³/atom (diffraction)."], "notes_on_the_results": {"notes": ["Through its 4 O and 4 Te, Gd shares faces with 5 Gd, edges with 8 Gd, and corners with 8 Gd.", "The formation energy is relative to ferromagnetic hcp Gd, O₂ molecules and trigonal Te.", "Learned potentials relaxed some other structures of this formula and put them higher, and DFT didn't calculate them. The nearest are in space groups P6_3/mmc and P-3m1, and are estimated to lie about 85 and 90 meV per atom higher.", "The relaxed crystal is itself among the listed phases, one from the Materials Project, and the Materials Project or the COD lists a sample in its space group.", "In rougher runs, whose k-points may differ, another magnetic order lies only 0.4 meV per Gd above the one that is given, and has a gap in r²SCAN that is about 0.3 eV narrower."]}, "run_times": {"relaxation_and_ground_state": ["r²SCAN single point, 12 runs (spin-polarised): from 6 s (5 atoms, 100 k-points, light settings) to 19 s (10 atoms, 200 k-points) on 4 vCPUs (AMD EPYC), summing to 1.8 min.", "r²SCAN relaxation (5 atoms, 100 k-points, spin-polarised, 5 steps): 12 s on 4 vCPUs (AMD EPYC).", "r²SCAN single point with band energies, 2 runs (10 atoms, 200 k-points, spin-polarised): 7 s (bands at 23 k-points) and 11 s (bands at 59 k-points) on 16 vCPUs (AMD EPYC).", "r²SCAN single point with band energies (10 atoms, 36 k-points, bands at 12 k-points, spin-polarised): 7 s on 4 vCPUs (AMD EPYC 9R45).", "r²SCAN+SOC single point with band energies (10 atoms, 36 k-points, bands at 12 k-points): 54 s on 16 vCPUs (AMD EPYC).", "Together these used 28 vCPU-minutes."]}}